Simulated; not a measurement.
{"material": "amorphous Al₃₂La₃₁Si₂₅Zr₁₂ oxide", "nominal_atomic_percent": {"Al": 11.92, "La": 11.55, "O": 62.76, "Si": 9.31, "Zr": 4.47}, "how_its_cells_were_made": "The learned potential PET-MAD-S 1.6 cooled 6 melts of about 102 atoms (starting temperature 3800 to 4300 K) at 84 to 94 K/ps, with its pressure corrected to DFT's, to 45% of their starting temperature, and then to 300 K in a few ps. VASP, in r²SCAN+rVV10 without spin, then relaxed each glass's atoms and volume at 0 K. Springs kept the hot anions from pairing. So fast a quench leaves more disorder than a real glass has, and the composition may really crystallise or unmix.", "cells": 6, "density": {"method": "The volume that VASP's r²SCAN+rVV10 gave after the learned potential's quench.", "known_error": "It was 4% from the measured density (root mean square) in 45 oxide glasses and dense films.", "g_per_cm3": 4.41}, "thermal_conductivity": {"method": "Calculated by the harmonic theory of Allen and Feldman, in r²SCAN+rVV10 without spin, by our plane-wave PAW DFT code. That relaxed each cell's atoms again at its volume, to 0.003 eV/Å, and found its force constants by perturbation theory, at 500 eV and Γ. They were interpolated to 4×4×4 wavevectors, with the long-ranged forces of the Born charges. A mode's diffusivity sums its couplings to the others by the heat flux, and we gave that sum's delta function a Gaussian's standard deviation of 1.2 meV, which is four spacings of the lower half of the modes. The modes have Bose–Einstein statistics, and the structure is frozen at every temperature. Anharmonicity, the long free paths of sound waves, any electrons' heat and a film's interfaces are left out.", "known_error": "It usually reads low, and it failed its check on films. For about 55 bulk oxide glasses at room temperature, it gave a median 0.8 of the measured value, and 0.65 to 1.1 for eight in ten. About a quarter of those were measured as diffusivities, which we multiplied by our own heat capacities. For 19 oxide and nitride films the median was 0.8 too, but that range was 0.5 to 1.6, and it predicted the changes between one laboratory's films no better than assuming none. In–Zn and In–Ga–Zn oxides read 0.45 to 0.75, and no oxide of Hf or Zr could be checked. Other temperatures are nearly unchecked, and the cold values can be much lower still, as Si₃N₄'s was at 100 K.", "numerical_tests": "In tests on three to fourteen oxide cells each, other k-points, a higher cutoff or HSE06 moved the value at 300 K by under 2%. Twice the atoms moved Al₂O₃'s by 2%, and SiO₂'s by −1 ± 8%. VASP's force constants, with our own sum, agreed within 3% in two cells.", "cautions": ["Some of these results are doubtful; see the notes after them."], "at_300_k_w_per_m_k": 0.767, "its_standard_error_over_the_cells": 0.01, "by_cell_at_300_k_w_per_m_k": {"1": 0.729, "2": 0.788, "3": 0.802, "4": 0.755, "5": 0.768, "6": 0.757}, "thermal_diffusivity_at_300_k_mm2_per_s": 0.358, "by_temperature_w_per_m_k": {"100 K": 0.387, "150 K": 0.535, "200 K": 0.639, "250 K": 0.713, "300 K": 0.767, "400 K": 0.834, "500 K": 0.873, "600 K": 0.897}, "notes_on_the_results": {"cautions": ["In cells 1 and 5, some interpolated modes away from Γ are imaginary, and are left out.", "Cell 3: It had an imaginary mode of 15.3 cm⁻¹ at Γ, and was pushed along that and relaxed again."]}}, "minimum_thermal_conductivity": {"method": "Cahill and Pohl's formula, for comparison, with the speeds of sound from Voigt's averages of VASP's r²SCAN+rVV10 elastic constants. For those a learned potential proposed how the ions follow a strain.", "known_error": "For about 75 oxides and nitrides, the value at 300 K was a median 1.0 times the measured one, and 0.7 to 1.6 for eight in ten. Such cells' Young's moduli average about a fifth under the measured ones, so the speeds are probably a tenth low.", "longitudinal_and_transverse_speeds_km_per_s": [5.31, 2.81], "at_300_k_w_per_m_k": 0.95, "at_high_temperature_w_per_m_k": 1.1}, "thermodynamics": {"method": "Our harmonic sums over the same r²SCAN+rVV10 modes of our DFT code, at constant volume.", "known_error": "They weren't checked against measurements. They leave out anharmonicity, expansion, the glass transition and the configurational entropy.", "heat_capacity_j_per_g_k": {"100 K": 0.197, "150 K": 0.296, "200 K": 0.375, "250 K": 0.437, "300 K": 0.485, "400 K": 0.552, "500 K": 0.593, "600 K": 0.619}, "vibrational_entropy_at_300_k_j_per_k_and_mole_of_atoms": 18.2, "zero_point_energy_mev_per_atom": 79.7}, "vibrations": {"method": "Our sums over the same harmonic r²SCAN+rVV10 modes and Allen–Feldman diffusivities of our DFT code, with the cells pooled. A participation ratio is 1 where all atoms share a mode's energy equally.", "known_error": "They weren't checked against measurements. In four cells of various glasses, VASP's wavenumbers agreed within about 5 cm⁻¹ (root mean square). So small a cell describes the lowest band poorly, and overstates a localised mode's participation ratio.", "columns": ["per cent of the modes", "their mean diffusivity in mm²/s", "per cent of the conductivity at 300 K", "their mean participation ratio at Γ", "per cent of the infrared intensity at Γ, by the Born charges of every cell"], "by_wavenumber_per_cm": {"0 to 100": [8.6, 0.597, 20.2, 0.18, 1.3], "100 to 200": [16.3, 0.416, 26.0, 0.35, 6.6], "200 to 300": [15.4, 0.353, 19.2, 0.44, 9.4], "300 to 400": [13.4, 0.331, 14.1, 0.4, 11.1], "400 to 500": [11.6, 0.31, 9.9, 0.39, 13.1], "500 to 600": [9.1, 0.266, 5.6, 0.32, 10.2], "600 to 700": [6.5, 0.174, 2.1, 0.22, 9.0], "700 to 800": [4.8, 0.13, 0.9, 0.13, 9.0], "800 to 900": [5.6, 0.139, 0.9, 0.12, 12.1], "900 to 1000": [5.6, 0.129, 0.6, 0.09, 10.6], "1000 to 1100": [2.6, 0.143, 0.3, 0.05, 6.6], "1100 to 1200": [0.5, 0.048, 0.0, 0.03, 1.2]}}, "dielectric_response": {"method": "Perturbation theory in r²SCAN+rVV10 by our DFT code, on a shifted 2×2×2 mesh, with the ions' part from the harmonic modes at Γ. One soft mode can dominate that part in a cell, so these are medians over every cell.", "known_error": "These weren't themselves checked against measurements. In 356 oxide cells both constants were a median 2% above those of a method in VASP, whose static constant erred by about 25% against measured oxides. That one was 1.6 to 1.8 times too high for five of nine films with much La or Zr, and only 0.4 to 0.6 of the four highest measured constants, those of Nb₂O₅, SrTa₂O₆, LaLuO₃ and a bismuth borate.", "electronic_dielectric_constant": 3.32, "static_dielectric_constant": 14.2, "mean_born_charges_e": {"Al": 2.79, "La": 4.02, "O": -2.08, "Si": 3.25, "Zr": 4.56}}, "run_times": ["r²SCAN+rVV10 relaxation, perturbation theory with a field and Allen–Feldman sums in our DFT code, 6 runs (102 atoms): 490 to 1,310 s each on 16 vCPUs (AMD EPYC)."]}